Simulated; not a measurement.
{"formula": "CsRb2SrCl5", "space_group": "Immm", "property": "spin–orbit splittings at the band edges", "method": {"name": "r²SCAN with spin–orbit coupling", "program": "dft", "known_error": "In our tests on 11 semiconductors with no atom heavier than tellurium, r²SCAN's split-off energies were typically 5% under the measured ones (in Carrier and Wei, arXiv:cond-mat/0403409), while its gaps are usually too narrow, and its spin splittings have had only one test against measurement (Sakano et al., arXiv:1205.3005)."}, "notes": ["The bands, and so the gap, were made self-consistent with spin–orbit coupling, with no atom moved.", "The crystal has an inversion, which with time reversal keeps every level twofold, so no band's spins are split.", "The remaining notes are on the crystal's structure and ground state.", "The gap of a halide in r²SCAN+rVV10 is typically 25 to 35% too narrow, by our tests."], "structure": {"cell": {"a": 5.452, "b": 7.701, "c": 15.797}, "sites": [["Cs", "2a", 0, 0, 0], ["Rb", "4j", 0.5, 0, 0.2935], ["Sr", "2c", 0.5, 0.5, 0], ["Cl", "2d", 0.5, 0, 0.5], ["Cl", "8l", 0, 0.2511, 0.3678]], "relaxed_in": "r²SCAN+rVV10", "starting_structure": "a calculated one from the Alexandria database"}, "values": {"r²SCAN_gap_without_the_coupling_eV": 5.22, "r²SCAN_gap_with_the_coupling_eV": 5.22, "valence_top_at": "Γ", "conduction_bottom_at": "Γ", "valence_spin_splitting_meV": 0, "valence_spin_splitting_coefficient_α_eV_Å": 0, "conduction_spin_splitting_meV": 0, "conduction_spin_splitting_coefficient_α_eV_Å": 0}, "ground_state": {"method": "r²SCAN+rVV10", "program": "dft", "energy_above_hull_meV_per_atom": 58, "magnetic_order": "none"}, "notes_on_the_results": {"notes": ["Without the coupling, neither edge is a threefold level that lies clear of the other bands, so no split-off energy is given."]}, "run_times": {"this_property": ["r²SCAN single point, 2 runs (9 atoms): 4 s (24 k-points) and 11 s (135 k-points) on 4 vCPUs.", "r²SCAN single point with band energies, 2 runs (9 atoms, 24 k-points): 7 s (bands at 8 k-points) and 9 s (bands at 48 k-points) on 4 vCPUs.", "r²SCAN+SOC single point with band energies (9 atoms, 24 k-points, with a search for the band edges over many further k-points): 18 s on 16 vCPUs (Intel Xeon).", "Together these used 6.9 vCPU-minutes."]}}